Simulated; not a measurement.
{"formula": "La3Mg2Pd4", "space_group": "C2/m", "property": "Bader charges", "method": {"name": "r²SCAN, with Bader's analysis of the density", "program": "our DFT code", "known_error": "In our tests on over 100 crystals, our DFT code's and VASP's mean charges of an element differed by 0.01 e in the median, and by about 0.3 e at most, in perchlorates, where our DFT code's match a calculation with all the electrons."}, "notes": ["Sites are numbered by element in the order of the structure's list, and are given only where an element's atoms differ by 0.05 e or more.", "A Bader charge is not an oxidation state: in a salt it's usually smaller, and in an alloy it also counts how the atoms share the space.", "Our own script averages the atoms' charges, and gives any maximum of the density on a bond between two like atoms of a non-metal or metalloid to those atoms.", "Electrons between the atoms, as in an electride, count as an atom's unless the density has a maximum there."], "structure": {"cell": {"a": 10.404, "b": 4.458, "c": 9.167, "beta": 95.64}, "sites": [["La", "2a", 0, 0, 0], ["La", "4i", 0.3751, 0, 0.6164], ["Mg", "4i", 0.3213, 0, 0.2082], ["Pd", "4i", 0.0861, 0, 0.6337], ["Pd", "4i", 0.2863, 0, 0.9103]], "relaxed_in": "r²SCAN", "starting_structure": "a calculated one from the Alexandria database"}, "values": {"mean_charges_e": {"La": 1.36, "Mg": 1.36, "Pd": -1.7}, "charges_of_unlike_sites_e": {"La1": 1.51, "La2": 1.29, "Pd1": -1.77, "Pd2": -1.63}, "mean_basin_volumes_Å3": {"La": 24.4, "Mg": 8.5, "Pd": 30.4}}, "ground_state": {"method": "r²SCAN", "program": "our DFT code", "energy_above_hull_meV_per_atom": 42, "magnetic_order": "none"}, "run_times": {"this_property": ["Our DFT code, r²SCAN single point with Bader charges (9 atoms, 450 k-points): 16 s on 16 vCPUs (AMD EPYC)."]}}